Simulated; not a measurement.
{"formula": "CoPSe", "space_group": "Pbca", "property": "point defect", "of": {"defect": "I on Se's site"}, "method": {"name": "HSE06 supercell at one k-point, with the atoms held where r²SCAN left them after a search in PBEsol, and corrected for its size", "program": "VASP 6.6.1, with our DFT code for the band gap and the permittivities, our DFT code for the step to the valence-band top, and pydefect 0.10.1 for the correction", "known_error": "Twenty donors' levels were 0.13 eV from measured ones on average, but the eight deeper than 0.1 eV were 0.3 off and the worst 1.2. Any check of this hybrid's levels against measurement, here or in the notes, used r²SCAN's step from the supercell's highest filled level to the valence-band top. None was repeated with the hybrid's own step, which is used here. That step is calculated in our DFT code, and is taken to be the same in VASP."}, "notes": ["Charges from +1 to −1 were calculated, in a supercell of 96 atoms whose images lie 11.3 Å apart. There, at one mean-value k-point, away from Γ, VASP relaxed ten defect structures with PBEsol, and then, with r²SCAN, the best at each charge that the defect held. A relaxation stops, often at its first step in the second functional, once it is predicted to gain under 4 meV more in the first or 8 meV in the second, and that gain is counted. One that runs out of steps may have up to 50 meV left. The size correction (after Kumagai and Oba) uses a static permittivity of 22 to 23 by axis.", "Only the nearest neighbours are listed, so longer bonds may be left out.", "HSE06 may make the gap of a non-magnetic compound of Co far too wide, as it does pyrite's by over 1 eV, so levels may lie nearer one edge or both than is given."], "caution": "Some of these results are doubtful; see the notes after them.", "values": {"host_band_gap_eV": 1.47, "stable_charges": [1, 0], "further_charges_may_be_stable": true, "transition_levels": [{"charges": "+1/0", "above_valence_band_eV": null, "below_conduction_band_eV": null}]}, "structure": {"cell": {"a": 5.577, "b": 5.659, "c": 11.191}, "sites": [["Co", "8c", 0.0135, 0.1787, 0.1198], ["P", "8c", 0.1264, 0.6807, 0.5648], ["Se", "8c", 0.1184, 0.0703, 0.3237]], "relaxed_in": "r²SCAN", "starting_structure": "a calculated one from the Materials Project"}, "ground_state": {"method": "r²SCAN", "program": "our DFT code", "energy_above_hull_meV_per_atom": 0, "magnetic_order": "none"}, "notes_on_the_results": {"notes": ["VASP then ran HSE06 on two of the defect's structures and on the perfect cell, with the atoms held. Those are the states that were stable in r²SCAN or might become so, and the hybrid hasn't tested any other charge. The valence-band top is the perfect cell's highest level, moved by HSE06's own step from its k-point to the true top, and the gap of 1.5 eV is HSE06's by our DFT code. The step from the perfect cell's highest filled level to the valence-band top is 0.22 eV, by two HSE06 runs in our DFT code on r²SCAN's structures: the perfect supercell at its one k-point, and the crystal's own cell on a k-mesh. Having only one k-point shifts that level, usually downwards through the exact exchange, and counting the step from it cancels that error.", "A carrier is widely spread in the hybrid. In so small a cell its exchange with itself and the size correction then make its level too deep, so that isn't settled.", "As the Fermi level rises through the gap, the defect's charge goes from +1 to 0. (+1/0) isn't settled, and came out 1.29 eV above the valence-band top and 0.17 eV below the conduction-band bottom. No negative state was found to be stable in the gap.", "Counting from the valence-band top, the study from r²SCAN's energies, in the same gap, has (+1/0) shallow, about 0.039 eV from the conduction-band bottom by a hydrogen-like model.", "At a charge of +1, it has 3 Co at 2.44 to 2.49 Å and 1 P at 2.54 Å, where Se had 1 P at 2.33 Å and 3 Co at 2.37 to 2.43 Å. At a charge of 0, with one unpaired electron and 35% of the atoms' spin on five Co, it has 3 Co at 2.44 to 2.49 Å and 1 P at 2.55 Å, where Se had 1 P at 2.33 Å and 3 Co at 2.37 to 2.43 Å.", "At a charge of 0 a carrier has a wide orbital, which in so small a cell gains up to 0.09 eV too much by exchange with itself, so it may be bound that much less.", "At a charge of −1 the extra electrons spread widely from each of the search's usual starting structures that settled in PBEsol, whose conduction band lies too low. So four distorted starting structures were relaxed again at a k-point where that band lies 0.17 eV higher. None gave a settled structure with those electrons localised in the gap. A DX centre isn't ruled out.", "The remaining notes are on the crystal's structure and ground state.", "At its size, the gap in r²SCAN is typically 20 to 40% too narrow, by our tests, and can be under half the real one."]}, "run_times": {"this_property": ["Our DFT code, r²SCAN single point (24 atoms, 24 k-points): 16 s on 4 vCPUs (Intel Xeon).", "Our DFT code, HSE06 single point with band energies (24 atoms, 75 k-points, bands at 6 k-points): 9.3 min on 32 vCPUs (Intel Xeon).", "Our DFT code, r²SCAN single point with band energies (24 atoms, 64 k-points, bands at 4 k-points): 47 s on 4 vCPUs (Intel Xeon).", "Our DFT code, r²SCAN DFPT Γ-point phonons, permittivity and Born charges with their ground state (24 atoms, 64 k-points, further k-points of its own for the field's response): 4.0 min on 16 vCPUs (Intel Xeon).", "pydefect, finite-size charge corrections, 10 runs: 2 to 3 s each on 4 vCPUs (AMD EPYC), summing to 22 s.", "Our DFT code, HSE06 single point of the perfect supercell for the step to the valence-band top (96 atoms, 1 k-point): 75 s on 16 vCPUs (Intel Xeon).", "Our DFT code, HSE06 single point with band edges for the step to the valence-band top (24 atoms, 75 k-points): 83 s on 16 vCPUs (Intel Xeon).", "Its runs, timed or not, include those on the perfect crystal, and the semilocal search for the defect's structures."]}}